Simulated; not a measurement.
{"molecule": "W(N2)", "what": "How (dinitrogen)tungsten ionises, takes up an electron and breaks into ions, in the gas", "formula": "N2W", "ligands": {"N2": "dinitrogen"}, "about": "Each species is calculated as one molecule in vacuum, in its lowest form found. Molecules are chosen to fill series, and some have never been made.", "series": ["The ions of M(N2), in the gas", "The ions of WL (L neutral), in the gas", "The ions of W(CO)ₙ(N2), in the gas", "Ions by the loss of N2 from M(N2), in the gas", "Ions by the loss of L from WL (L neutral), in the gas", "Ions by the loss of N2 from W(CO)ₙ(N2), in the gas"], "method": {"program": "PySCF 2.15.1, with density fitting. Our own code converges most of its orbitals, by direct minimisation, moves the atoms, and does some of its sums in a faster order.", "structures": "Relaxed in ωB97X-D3(BJ) and def2-TZVP (def2-SVP on C and H past 12 atoms), with core potentials beyond Kr, and with diffuse s and p functions for an anion. Differences of its forces gave the harmonic vibrations. Hirshfeld's charges and spins rest on spherical, spin-restricted Hartree–Fock atoms in their ground configurations, with fractional fillings.", "search": "A neutral's shapes, conformers and spins were searched with the learned potential OrbMol-v2, and then with DFT. Each ion was relaxed in its likely spins, first in def2-SVP, from the neutral's structure, from forms that the potential proposed and, with up to 8 atoms, from stretched and bent ones. It's the lowest form that any start reached, even if its bonds changed. Other isomers weren't searched for, and may lie lower.", "energies": "Differences of single points on those structures, with all electrons and scalar relativity (X2C), in x2c-TZVPPall with diffuse s, p and d functions (on H, x2c-TZVPall with a diffuse s). Each electronic state is the lowest found in ωB97X-D3(BJ), and the other methods start from it. Open shells are unrestricted, and so is a singlet where that was found to lower it. The main method is ωB97M-V, whose VV10 term is added after convergence, and B2GP-PLYP is a double hybrid. Each species has the spin that is lowest in ωB97M-V, unless all three other functionals put another lower. PBE0, and r²SCAN more so, tend to spread a hole or an extra electron too widely, which makes such ions too stable. An anion counts only if it holds its electron, in ωB97M-V and at its own structure, since the energy of one that doesn't depends on the basis.", "CCSD(T)": "On BHandHLYP's determinant of the same state, in x2c-QZVPPall with diffuse s to f functions (on H, x2c-TZVPPall with diffuse s and p). The empty orbitals are cut to the natural ones with fillings over about 10⁻⁴, and MP2 adds the rest. The valence is correlated, with the outer core of groups 1 to 12 and the filled d shell of groups 13 and 14. It isn't extrapolated to a complete basis.", "shared_terms": "Every method's value includes the same spin–orbit shift, from two-component X2C with Boettger's screening, in a split-valence basis, with 30% exact and 70% non-collinear Slater exchange, whose spin part is scaled where a transition metal's spin would otherwise change. In tests that scaling itself lowered a state by up to 0.14 eV (2% of an ionisation energy), and which states had it isn't recorded. The shift can also miss much of a degenerate level's lowering, which matters most in small radicals of heavy metals. Adiabatic values and thresholds are for 0 K, with the same unscaled zero-point energies. Vertical ones have none. An affinity is positive where the anion lies below the neutral.", "neutrals_whose_search_was_refined_in_PBE0-D3(BJ)_in_dft": ["N2"]}, "checks_against_measurements": ["On 24 measured vertical ionisation energies of transition metals' compounds (d⁰ and d¹⁰ halides and oxides, metallocenes and two carbonyls), ωB97M-V is off by a mean of 0.22 eV (2.3%), which passes the limit of 5% that was set beforehand, as do its trends. It had no case like this one, so this counts as unchecked.", "On 23 measured adiabatic ionisation energies of transition metals' compounds (small oxides, carbonyls, Cp compounds and three monofluorides), ωB97M-V is off by a mean of 0.22 eV (2.9%), which passes the limit of 5% that was set beforehand, as do its trends. It had no case like this one, so this counts as unchecked.", "On 36 measured adiabatic electron affinities of transition metals' compounds (mostly oxides and carbonyls, with only two halides), ωB97M-V is off by a mean of 0.20 eV (9.8%), which passes the limit of 12% that was set beforehand, as do its trends. It had no case like this one, so this counts as unchecked.", "On 14 measured vertical detachment energies (two thirds of them of metal halides' closed-shell anions), ωB97M-V is off by a mean of 0.13 eV (2.7%), but that is too few to judge. It gave no value for 1 more. Its mean signed error is -2.0%, and its largest is 0.22 eV. Its differences between related molecules are 17% off, and 5 of the 5 that are clearly not zero have the right sign. The other methods' mean errors are PBE0-D3(BJ) 11.1% on 14, r²SCAN-D4 15.0% on 14, B2GP-PLYP-D3(BJ) 5.4% on 14, CCSD(T) 1.2% on 14.", "On 16 measured thresholds of dissociative ionisation (of halomethanes, three hydrides and three carbonyls), ωB97M-V is off by a mean of 0.25 eV (2.1%), which passes the limit of 3% that was set beforehand, as do its trends. It had no case like this one, so this counts as unchecked.", "Vertical affinities and the other thresholds have no check of their own."], "check_of_the_search": "120 of these molecules, of up to 25 atoms, were drawn at random and calculated again from other starts, with twice the search. Of 63 main-group ones, 59 kept their ionisation energies and adiabatic affinity within 0.05 eV (about 0.5% of an ionisation energy), and in 1 a value changed by over 0.2 eV or only one search found the ion. Of 57 with a transition metal, 54 kept their ionisation energies and adiabatic affinity within 0.05 eV (about 0.5% of an ionisation energy), and in none a value changed by over 0.2 eV or only one search found the ion.", "check_in_a_second_code": "Psi4 1.11 repeated ωB97M-V's single points for 56 small molecules drawn at random, from its own first guess and with no search for the electronic state. Of 99 adiabatic ionisation energies and affinities, 88 agree within 0.02 eV (about 0.2% of an ionisation energy, or 1% of an affinity), and 9 differ by over 0.1 eV. In 8 of those Psi4's total energies are the higher, as they would be if it stopped in a higher state. The median difference is 0.3 meV. ", "doubts": ["Some of these results are doubtful; see the notes after them."], "ionisation": {"vertical_ionisation_energy": {"eV": {"ωB97M-V": 7.13, "PBE0-D3(BJ)": 6.86, "r²SCAN-D4": 6.83, "B2GP-PLYP-D3(BJ)": 7.01, "CCSD(T)": 7.04}, "agreement": "They agree on its sign, and span 0.30 eV (4% of ωB97M-V's).", "of_which_eV": {"spin–orbit": 0.39}}, "adiabatic_ionisation_energy": {"eV": {"ωB97M-V": 7.1, "PBE0-D3(BJ)": 6.9, "r²SCAN-D4": 6.91, "B2GP-PLYP-D3(BJ)": 6.99, "CCSD(T)": 7.02}, "agreement": "They agree on its sign, and span 0.20 eV (3% of ωB97M-V's).", "of_which_eV": {"zero-point": 0.01, "spin–orbit": 0.39}}, "the_ion's_relaxation_from_the_neutral's_structure_in_ωB97M-V_eV": -0.05, "the_orbital_that_is_emptied_in_ωB97M-V": {"percent_on": {"W 6s": 88, "W 5d": 6, "beyond the free atoms' filled and partly filled shells": 5}, "rms_radius_Å": 1.9, "without_that_electron_it_is_a": "sextet"}}, "attachment": {"vertical_electron_affinity": {"eV": {"ωB97M-V": 0.45, "PBE0-D3(BJ)": 0.68, "r²SCAN-D4": 0.78, "B2GP-PLYP-D3(BJ)": 0.57, "CCSD(T)": 0.59}, "agreement": "They agree on its sign, and span 0.33 eV (73% of ωB97M-V's).", "of_which_eV": {"spin–orbit": -0.31}}, "adiabatic_electron_affinity": {"eV": {"ωB97M-V": 0.78, "PBE0-D3(BJ)": 1.12, "r²SCAN-D4": 1.29, "B2GP-PLYP-D3(BJ)": 0.81, "CCSD(T)": 1.05}, "agreement": "They agree on its sign, and span 0.51 eV (65% of ωB97M-V's).", "of_which_eV": {"zero-point": 0.01, "spin–orbit": -0.09}}, "anion's_vertical_detachment_energy": {"eV": {"ωB97M-V": 0.88, "PBE0-D3(BJ)": 1.14, "r²SCAN-D4": 1.27, "B2GP-PLYP-D3(BJ)": 0.93, "CCSD(T)": 1.11}, "agreement": "They agree on its sign, and span 0.39 eV (44% of ωB97M-V's).", "of_which_eV": {"spin–orbit": -0.11}}, "the_ion's_relaxation_from_the_neutral's_structure_in_ωB97M-V_eV": -0.09, "the_extra_electron's_orbital_in_the_relaxed_anion_in_ωB97M-V": {"percent_on": {"N 2p": 66, "W 5d": 31}, "rms_radius_Å": 1.7, "without_that_electron_it_is_a": "quintet"}}, "breaking": {"a_threshold_is": "The least energy that an electron has to bring, for two parts at rest in their lowest forms. An ion can appear later than that, since no barrier or rate of breaking is calculated, and attachment happens only at the molecule's resonances, which aren't calculated either. A negative threshold means that the step gives out energy. To break a bond into neutrals or an ion pair, an electron usually has to excite the molecule first, which can take several eV more than the energy given. Only the breaks that are listed were calculated, and another, such as one within a ligand or the loss of H2 or HX, may need less.", "breaks": [{"parts": [{"species": "W", "name": "tungsten atom", "spins": {"W": "septet", "W⁺": "sextet", "W⁻": "sextet"}, "in_ωB97M-V_eV": {"adiabatic ionisation energy": 7.57, "adiabatic electron affinity": 1.06}}, {"species": "N2", "name": "nitrogen", "spins": {"N2": "singlet", "N2⁺": "doublet"}, "in_ωB97M-V_eV": {"adiabatic ionisation energy": 15.95}, "notes": ["No form of N2⁻ was found that holds its electron and lies less than 1 eV above N2, in ωB97X-D3(BJ) and without zero-point energy."]}], "thresholds": [{"bond dissociation energy at 0 K": "W(N2) → W + N2", "eV": {"ωB97M-V": 0.74, "PBE0-D3(BJ)": 0.53, "r²SCAN-D4": 0.54, "B2GP-PLYP-D3(BJ)": 0.73, "CCSD(T)": 0.55}, "agreement": "They agree on its sign, and span 0.21 eV (28% of ωB97M-V's).", "of_which_eV": {"zero-point": -0.04, "spin–orbit": 0.49}}, {"dissociative ionisation": "e⁻ + W(N2) → W⁺ + N2 + 2 e⁻", "eV": {"ωB97M-V": 8.31, "PBE0-D3(BJ)": 8.34, "r²SCAN-D4": 8.46, "B2GP-PLYP-D3(BJ)": 8.26, "CCSD(T)": 8.18}, "agreement": "They agree on its sign, and span 0.28 eV (3% of ωB97M-V's).", "of_which_eV": {"zero-point": -0.04, "spin–orbit": 0.19}, "dissociation_energy_of_W(N2)⁺_into_these_in_ωB97M-V_eV": 1.21}, {"dissociative ionisation": "e⁻ + W(N2) → W + N2⁺ + 2 e⁻", "eV": {"ωB97M-V": 16.69, "PBE0-D3(BJ)": 16.26, "r²SCAN-D4": 16.1, "B2GP-PLYP-D3(BJ)": 16.3, "CCSD(T)": 16.09}, "agreement": "They agree on its sign, and span 0.60 eV (4% of ωB97M-V's).", "of_which_eV": {"zero-point": -0.05, "spin–orbit": 0.49}, "dissociation_energy_of_W(N2)⁺_into_these_in_ωB97M-V_eV": 9.6}, {"dissociative attachment": "e⁻ + W(N2) → W⁻ + N2", "eV": {"ωB97M-V": -0.32, "PBE0-D3(BJ)": -0.23, "r²SCAN-D4": -0.15, "B2GP-PLYP-D3(BJ)": -0.28, "CCSD(T)": -0.55}, "agreement": "They agree on its sign, and span 0.40 eV (125% of ωB97M-V's).", "of_which_eV": {"zero-point": -0.04, "spin–orbit": 0.48}, "dissociation_energy_of_W(N2)⁻_into_these_in_ωB97M-V_eV": 0.45}, {"ion pair": "e⁻ + W(N2) → W⁻ + N2⁺ + e⁻", "eV": {"ωB97M-V": 15.63, "PBE0-D3(BJ)": 15.5, "r²SCAN-D4": 15.41, "B2GP-PLYP-D3(BJ)": 15.29, "CCSD(T)": 14.99}, "agreement": "They agree on its sign, and span 0.64 eV (4% of ωB97M-V's).", "of_which_eV": {"zero-point": -0.05, "spin–orbit": 0.48}}]}], "notes": ["In ωB97M-V the lowest dissociative ionisation here is e⁻ + W(N2) → W⁺ + N2 + 2 e⁻, at 8.31 eV. It's the lowest in the other methods too."]}, "structures": [{"species": "W(N2)", "spin": "quintet", "⟨S²⟩_in_ωB97M-V": 6.17, "spins_relaxed": ["singlet", "triplet", "quintet", "septet"], "electronic_energies_of_other_low_spins_over_this_one_eV": {"septet": {"ωB97M-V": 0.31, "PBE0-D3(BJ)": -0.05, "r²SCAN-D4": -0.16, "B2GP-PLYP-D3(BJ)": 0.21}}, "starts_relaxed": {"by the learned potential": 40, "by DFT": 20}, "in_ωB97X-D3(BJ)": {"parts": [{"part": "W", "count": 1, "Hirshfeld_charge_e": -0.02, "Hirshfeld_spin": 3.52}, {"part": "N2", "count": 1, "distances_Å": {"W–N": 1.983}, "Hirshfeld_charge_e": 0.02, "Hirshfeld_spin": 0.47}], "zero_point_energy_eV": 0.194, "harmonic_wavenumbers_cm⁻¹": "311 313 357 2143", "atoms_Å": "W 0.000 0.000 0.000; N -1.628 0.535 0.998; N -2.540 0.834 1.558"}}, {"species": "W(N2)⁺", "spin": "sextet", "⟨S²⟩_in_ωB97M-V": 8.76, "spins_relaxed": ["doublet", "quartet", "sextet"], "starts_relaxed": {"by the learned potential": 42, "by DFT": 10}, "in_ωB97X-D3(BJ)": {"parts": [{"part": "W", "count": 1, "Hirshfeld_charge_e": 0.76, "Hirshfeld_spin": 4.74}, {"part": "N2", "count": 1, "distances_Å": {"W–N": 2.074}, "Hirshfeld_charge_e": 0.24, "Hirshfeld_spin": 0.26}], "zero_point_energy_eV": 0.203, "harmonic_wavenumbers_cm⁻¹": "280 281 326 2389", "atoms_Å": "W 0.000 0.000 0.000; N -1.701 0.569 1.041; N -2.600 0.869 1.592"}}, {"species": "W(N2)⁻", "spin": "quartet", "⟨S²⟩_in_ωB97M-V": 4.23, "spins_relaxed": ["doublet", "quartet", "sextet"], "electronic_energies_of_other_low_spins_over_this_one_eV": {"sextet": {"ωB97M-V": 0.07, "PBE0-D3(BJ)": 0.18, "r²SCAN-D4": 0.24, "B2GP-PLYP-D3(BJ)": -0.01}}, "starts_relaxed": {"by the learned potential": 42, "by DFT": 14}, "in_ωB97X-D3(BJ)": {"parts": [{"part": "W", "count": 1, "Hirshfeld_charge_e": -0.53, "Hirshfeld_spin": 3.26}, {"part": "N2", "count": 1, "distances_Å": {"W–N": 1.919}, "Hirshfeld_charge_e": -0.47, "Hirshfeld_spin": -0.26}], "zero_point_energy_eV": 0.184, "harmonic_wavenumbers_cm⁻¹": "326 329 426 1884", "atoms_Å": "W 0.000 0.000 0.000; N -1.574 0.526 0.963; N -2.524 0.844 1.545"}}], "notes_on_the_results": {"doubts": ["ωB97M-V is 0.64 eV from CCSD(T) for e⁻ + W(N2) → W⁻ + N2⁺ + e⁻ (and over 0.35 eV for 1 more threshold), so the main value is unsure.", "The spin–orbit shift, which is only rough for a transition metal's ions, is 0.49 eV for e⁻ + W(N2) → W + N2⁺ + 2 e⁻ (and over 0.3 eV for the vertical electron affinity, the vertical ionisation energy, the adiabatic ionisation energy and 3 more thresholds).", "The methods disagree on the spin of W(N2): the septet is lower in PBE0-D3(BJ) and r²SCAN-D4, by up to 0.16 eV. The relaxed W(N2) is taken as the quintet in every method.", "The sextet of W(N2)⁻ lies too close to its quartet to be sure of its spin.", "In ωB97M-V, W(N2)⁻ is a mixture of spins (⟨S²⟩ is 4.23, against 3.75 for a pure quartet), and no energy is corrected for that.", "The quintet of W lies too close to its septet to be sure of its spin."]}, "run_times": ["search over shapes, conformers and spins, with the learned potential OrbMol-v2 (3 atoms): 18 s on 4 vCPUs (AMD EPYC).", "ωB97X-D3(BJ) relaxations of a neutral species, with its vibrations, and its single points in four functionals and with spin–orbit coupling, and its ions at that structure, its Hartree–Fock orbitals and its dipole in small fields, in PySCF, 3 runs (1 to 3 atoms): 27 to 807 s each on 4 vCPUs (AMD EPYC).", "CCSD(T) in a quadruple-zeta basis, in PySCF, 3 runs (3 atoms): 118 to 410 s each on 8 vCPUs (AMD EPYC).", "search over the ions' shapes, conformers and spins, with the learned potential OrbMol-v2 (3 atoms): 20 s on 4 vCPUs (AMD EPYC).", "ωB97X-D3(BJ) relaxations of a cation, with its vibrations, and its single points in four functionals and with spin–orbit coupling, in PySCF, 3 runs (1 to 3 atoms): 27 to 248 s each on 4 vCPUs (AMD EPYC, Intel Xeon).", "ωB97X-D3(BJ) relaxations of an anion, with its vibrations, and its single points in four functionals and with spin–orbit coupling, in PySCF, 2 runs (1 to 3 atoms): 90 to 658 s each on 4 vCPUs (AMD EPYC).", "CCSD(T) in a quadruple-zeta basis, in PySCF, 5 runs (1 to 2 atoms): 12 to 64 s each on 4 vCPUs (AMD EPYC).", "ωB97X-D3(BJ) relaxations of an anion, in PySCF (2 atoms): 14 s on 4 vCPUs (AMD EPYC)."]}